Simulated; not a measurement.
{"formula": "ScMn2Ga5", "space_group": "I4/mmm", "property": "magnetic moments under pressure", "method": {"name": "r²SCAN, from cells of slightly less and more volume with the shape and atoms relaxed, at 0 K", "program": "dft", "known_error": "In our tests of r²SCAN on three strongly magnetic metals, the net moment's fall with pressure was within 12% of the measured one in two of them, but three times too small in YFe₂, and in 29 crystals whose d ln m/d ln V was 1 or more, another meta-GGA found no magnetic order in half, and typically differed by a factor of two in the rest."}, "notes": ["The remaining notes are on the crystal's structure and ground state.", "r²SCAN can give a metal moments that are too large, or that the real one lacks, and can choose the wrong order."], "structure": {"cell": {"a": 3.974, "c": 15.739}, "sites": [["Sc", "2a", 0, 0, 0], ["Mn", "4e", 0, 0, 0.2416], ["Ga", "2b", 0, 0, 0.5], ["Ga", "8g", 0, 0.5, 0.1354]], "relaxed_in": "r²SCAN", "starting_structure": "a calculated one from the Alexandria database"}, "values": {"log_moment_slope_with_log_volume": 0.87, "hydrostatic_bulk_modulus_GPa": 87.2}, "ground_state": {"method": "r²SCAN", "program": "dft", "energy_above_hull_meV_per_atom": 6, "magnetic_order": "antiferromagnetic"}, "notes_on_the_results": {"notes": ["With 2% less and more volume (steps of 0.02 in ln V), and the shape and atoms relaxed, in the same magnetic order, the pressure changes by +1.81 and −1.68 GPa, which is a bulk modulus of 87.2 GPa. Each 1% of volume changes a by 0.35% and c by 0.30%.", "The integral of the spin density's size, which is 0.96 μB per atom, changes by −1.86% when squeezed and by +1.62% when stretched, so d ln m/d ln V is 0.87."]}, "run_times": {"this_property": ["r²SCAN relaxation in a fixed cell, 5 runs (16 atoms, 392 k-points, spin-polarised): from 18 s (1 step) to 69 s (3 steps) on 16 vCPUs, summing to 2.6 min."]}}